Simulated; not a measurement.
{"formula": "SiO2", "space_group": "P4_12_12", "property": "core-level binding energy in X-ray photoemission", "of": {"line": "O 1s"}, "method": {"name": "HSE06 without the valence electrons' spin–orbit coupling, with a core electron taken out of one atom in a supercell of 48 atoms, and the valence electrons relaxed (ΔSCF)", "program": "dft", "known_error": "In our tests without moments, this calculation in HSE06 missed 25 measured lines of B to Ti by 0.45 eV on average, mostly on the low side."}, "notes": ["The hole leaves the supercell charged. The DFT code adds 1.07 eV for its periodic images, with the electrons' permittivity of 2.2 that it gives in r²SCAN.", "Counted from the valence band's top, an energy tells as much of that top as of the atom's charge, and a spectrum that is counted from the Fermi level would lie higher.", "The energies are the calculation's own, with no measured line to set their scale. In the supercell, the DFT code's search for a lower state of the electrons was off. Satellites, vibrations and surfaces are left out.", "The remaining notes are on the crystal's structure and ground state.", "A real form can lie above another if it is made at high pressure or temperature. DFT can also misrank two forms, as r²SCAN puts rutile above anatase, and hcp Co above bcc.", "The gap in r²SCAN is typically 20 to 30% too narrow, by our tests."], "caution": "The crystal's structure or ground state is in some doubt; see the notes after the results.", "structure": {"cell": {"a": 4.984, "c": 6.926}, "sites": [["Si", "4a", 0.1982, 0.1982, 0], ["O", "8b", 0.1081, 0.7616, 0.4309]], "relaxed_in": "r²SCAN", "starting_structure": "a measured one from the Crystallography Open Database"}, "values": {"binding_energy_from_the_valence_band_top_eV": 528.1, "counted_from": "the valence band's top"}, "ground_state": {"method": "r²SCAN", "program": "dft", "energy_above_hull_meV_per_atom": 7, "magnetic_order": "none"}, "notes_on_the_results": {"notes": ["The same calculation in plain r²SCAN gives 529.64 eV. Part of that difference is the core's own, and alike in all of the element's crystals.", "The remaining notes are on the crystal's structure and ground state.", "The crystal lies 7 meV per atom above another structure of this formula, a measured one (COD 9005017) in space group P3_221."]}, "run_times": {"this_property": ["HSE06 single point (12 atoms, 32 k-points): 12 s on 16 vCPUs (AMD EPYC).", "r²SCAN DFPT permittivity and Born charges with their ground state (12 atoms, 64 k-points, 64-point k-mesh for the density and further k-points of its own for the field's response): 3 s on 16 vCPUs (AMD EPYC).", "pydefect, image-charge correction: 1 s on 4 vCPUs (Intel Xeon).", "HSE06 ΔSCF core-level binding energy from a ground state and a spin-polarised core-hole run (48 atoms, 2×2×2 k-mesh): 6.4 min on 32 vCPUs (AMD EPYC).", "r²SCAN single point (12 atoms, 32 k-points): 6 s on 4 vCPUs (AMD EPYC).", "r²SCAN ΔSCF core-level binding energy from a ground state and a spin-polarised core-hole run (48 atoms, 2×2×2 k-mesh): 28 s on 16 vCPUs (AMD EPYC).", "Together these used 3.6 vCPU-hours."]}}